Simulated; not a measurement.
{"formula": "MnTiS4", "space_group": "P2/m", "property": "phonon spectrum", "method": {"name": "harmonic phonons by finite displacements in r²SCAN+rVV10", "program": "Our DFT code for the forces and phonopy 4.13 for the interpolation, with our own scripts for the force constants and sums", "known_error": "In our tests of r²SCAN, 11 of 136 crystals with a measured structure had an imaginary mode, and in 7 crystals whose lowest mode was at 20i to 73i cm⁻¹, VASP's lay within 9 cm⁻¹ of it."}, "notes": ["The force constants are from frozen waves at 8 distinct wavevectors, on a superlattice that is at least 6 Å across.", "The band gap in r²SCAN+rVV10 is too small for Born charges, so the LO–TO splitting is left out near Γ, and the top of each band of modes may be too low. So may the highest frequency, and any gap between the bands may be too wide or not be real.", "The zone's boundary is listed only where a wave doubles the cell.", "The dispersion's lines are in the reciprocal axes of the conventional cell, and run from Γ up to the wave that doubles the primitive cell. A point with * is interpolated, which is least sure for the lowest branches, and can make a real mode imaginary. On a superlattice under 10 Å across, a low mode with * can be off by half or more, as one was in our test of HfVGe. Without the LO–TO splitting, its longitudinal modes may be too low at ζ = 0, and any interpolated point is less sure.", "A negative frequency is an imaginary one.", "Wavevectors q are in the reciprocal axes of the conventional cell.", "The remaining notes are on the crystal's structure and ground state.", "r²SCAN+rVV10 can choose the wrong magnetic order, or give one to a crystal that really has none."], "caution": "Some of these results are doubtful; see the notes after them.", "structure": {"cell": {"a": 5.794, "b": 3.376, "c": 6.183, "beta": 107.85}, "sites": [["Mn", "1a", 0, 0, 0], ["Ti", "1e", 0.5, 0.5, 0], ["S", "2m", 0.2486, 0, 0.7627], ["S", "2n", 0.2314, 0.5, 0.2312]], "relaxed_in": "r²SCAN+rVV10", "starting_structure": "a calculated one from the Alexandria database"}, "values": {"has_imaginary_modes": true, "most_imaginary_frequency_cm-1": -76, "most_imaginary_at": "q = (1/2, 1/2, 0)", "highest_frequency_cm-1": 390, "optical_frequencies_at_gamma_cm-1": [-74, 118, 122, 166, 246, 248, 250, 252, 256, 282, 302, 313, 348, 361, 380], "frequencies_at_zone_boundary_cm-1": {"q = (1/2, 1/2, 0)": [-76, 102, 116, 142, 178, 181, 236, 242, 243, 256, 280, 289, 300, 306, 308, 344, 361, 363], "q = (1/2, 1/2, 1/2)": [-76, 100, 120, 140, 178, 182, 237, 239, 247, 254, 277, 281, 302, 308, 309, 346, 362, 371], "q = (0, 0, 1/2)": [-68, 21, 26, 62, 114, 126, 163, 248, 248, 254, 255, 257, 285, 302, 310, 342, 359, 390], "q = (1/2, 0, 0)": [-40, 62, 82, 102, 128, 149, 152, 246, 250, 264, 266, 276, 294, 329, 334, 337, 356, 387], "q = (1/2, 0, 1/2)": [-39, 64, 90, 104, 129, 142, 147, 244, 250, 265, 267, 278, 292, 328, 335, 342, 352, 367], "q = (0, 1/2, 0)": [71, 112, 138, 170, 203, 221, 245, 246, 253, 280, 289, 290, 292, 312, 331, 332, 334, 367], "q = (0, 1/2, 1/2)": [75, 114, 134, 172, 200, 216, 242, 246, 258, 277, 290, 291, 292, 320, 330, 332, 335, 359]}, "dispersion_cm-1": {"(ζ, 0, 0)": {"ζ = 0": [-74, 0, 0, 0, 118, 122, 166, 247, 248, 250, 252, 256, 282, 302, 313, 348, 361, 380], "ζ = 1/8*": [-69, 13, 27, 49, 118, 131, 163, 247, 248, 252, 257, 259, 288, 298, 315, 344, 368, 378], "ζ = 1/4*": [-56, 30, 56, 93, 108, 151, 154, 246, 251, 252, 262, 274, 292, 302, 318, 340, 370, 380], "ζ = 3/8*": [-45, 49, 85, 93, 128, 139, 158, 245, 250, 259, 265, 280, 292, 319, 327, 338, 361, 386], "ζ = 1/2": [-40, 62, 82, 102, 128, 149, 152, 246, 250, 264, 266, 276, 294, 329, 334, 337, 356, 387]}, "(0, ζ, 0)": {"ζ = 0": [-74, 0, 0, 0, 118, 122, 166, 247, 248, 250, 252, 256, 282, 302, 313, 348, 361, 380], "ζ = 1/8*": [38, 43, 78, 97, 124, 127, 195, 239, 243, 253, 260, 266, 286, 300, 312, 346, 355, 372], "ζ = 1/4*": [69, 74, 128, 148, 164, 176, 235, 243, 253, 254, 274, 278, 293, 296, 316, 341, 345, 352], "ζ = 3/8*": [75, 100, 135, 164, 198, 214, 241, 245, 253, 280, 284, 285, 292, 316, 323, 327, 336, 357], "ζ = 1/2": [71, 112, 138, 170, 203, 221, 245, 246, 253, 280, 289, 290, 292, 312, 331, 332, 334, 367]}, "(0, 0, ζ)": {"ζ = 0": [-74, 0, 0, 0, 118, 122, 166, 247, 248, 250, 252, 256, 282, 302, 313, 348, 361, 380], "ζ = 1/8*": [-73, 8, 10, 23, 117, 123, 166, 247, 248, 251, 252, 256, 283, 302, 313, 347, 361, 381], "ζ = 1/4*": [-71, 15, 18, 44, 116, 124, 165, 247, 248, 253, 253, 257, 284, 302, 312, 344, 360, 385], "ζ = 3/8*": [-69, 20, 24, 57, 115, 125, 164, 247, 248, 253, 255, 257, 285, 302, 310, 342, 360, 389], "ζ = 1/2": [-68, 21, 26, 62, 114, 126, 163, 248, 248, 254, 255, 257, 285, 302, 310, 342, 359, 390]}}, "density_of_states": {"bin_width_cm-1": 20, "percent_of_modes": [0, 1, 2, 4, 3, 5, 5, 6, 4, 3, 1, 6, 10, 8, 12, 8, 7, 8, 4, 0], "percent_imaginary": 1.2}, "mean_frequency_cm-1": null, "zero_point_energy_meV_per_atom": null, "vibrational_entropy_J_per_K_mol_atoms": null, "isochoric_heat_capacity_J_per_K_mol_atoms": null}, "ground_state": {"method": "r²SCAN+rVV10", "program": "our DFT code", "energy_above_hull_meV_per_atom": 32, "magnetic_order": "antiferromagnetic"}, "notes_on_the_results": {"notes": ["With so small a gap the electrons are smeared by 0.15 eV, as a metal's are, which can put some of them across it.", "There are imaginary modes at 6 of the 8 wavevectors that were calculated. The lowest calculated mode is 76i cm⁻¹ at q = (1/2, 1/2, 0). It has 87% of its kinetic energy on Ti and 12% on S, and moves the atoms mostly along a. Ti moves furthest. So the crystal would distort at 0 K, unless zero-point motion prevents it. Heat can make such a structure stable, which harmonic phonons can't show.", "The sums over the modes don't count as values, since they need every mode to be real. With every imaginary mode, which is 1.2% of all, taken as a real one of the same size, the sums over the zone give a mean frequency of 233 cm⁻¹, a zero-point energy of 43.4 meV per atom, and at 298 K an entropy of 26.4 and a heat capacity of 22.2 J/(K·mol of atoms).", "The forces are those of its calculated antiferromagnetic order at 0 K.", "The remaining notes are on the crystal's structure and ground state.", "Calculated moments can open a gap as narrow as this crystal's in one that is really a metal, as r²SCAN's do in TaSe₂, though a real gap may also be wider."]}, "run_times": {"this_property": ["Our DFT code, r²SCAN+rVV10 single point, 59 runs (spin-polarised): from 27 s (12 atoms, 384 k-points) to 2.3 min (24 atoms, 192 k-points) on 16 vCPUs (AMD EPYC), summing to 88 min.", "phonopy, phonon spectrum and thermal properties from given force constants (6 atoms): 2 s on 4 vCPUs (AMD EPYC).", "phonopy, phonon density of states from given force constants (6 atoms): 2 s on 4 vCPUs (AMD EPYC).", "phonopy, phonon dispersion from given force constants (6 atoms): 2 s on 4 vCPUs (AMD EPYC).", "Together these used 23 vCPU-hours."]}}